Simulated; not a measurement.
{"fragment": "CH3", "formula": "CH3", "covered_by": "Cl*, 6 in the cell, or 5.9 a nm²", "face": "RhAl(110)", "about": "Part of a network of reactions for the thermal atomic layer deposition of RhAl on itself. The slab was cut from the crystal at rev-vdW-DF2's lattice (a = 2.990 Å), and is 6.4 Å thick, with its lowest 50% of atoms held and Al and Rh outermost. In rev-vdW-DF2 it had the lowest surface energy of 8 endings of 5 low-index faces that aren't polar, each in its smallest cell, at chemical potentials midway between those of the film's equilibria with its two neighbouring solids. In rev-vdW-DF2's tests of this slab with Cl, CO and an adatom, a finer k-mesh than the energies' moved an energy of adsorption by up to 0.04 eV (2.3%), a wider cell (where the site was the same) by 0.009 eV (0.5%), and more held layers by 0.06 eV (3.7%), where the percentages are of those energies' mean size.", "method": "Plane-wave PAW DFT in our DFT code. rev-vdW-DF2 made the structures and vibrations, from starts that learned potentials proposed, and r²SCAN+rVV10, optB88-vdW and RPBE are single points on those structures. optB88-vdW is close kin to rev-vdW-DF2, so their agreement shows little. RPBE has no dispersion, so it binds large fragments too weakly, to the slab and to each other. A star marks what is adsorbed. Energies are electronic, with no zero-point energy unless they say so. PET-MAD ran with D3 dispersion. The slab is Al32Rh32, with its lowest 32 atoms held, in a cell of 1.01 nm² by 22.5 Å, with a dipole correction. Its k-mesh is 2×2 shifted for structures and 3×3 for energies, which are extrapolated from a Gaussian smearing of 0.2 eV. Each energy had a search for lower electronic states. rev-vdW-DF2's also tested for a magnet, and the other methods have spin only where it found one. In a bond or a structure the slab's atoms are marked (s) and the layer's (l), and z is from the slab's highest atom under the layer alone. Atoms count as bonded within 1.22 times the sum of their covalent radii plus 0.1 Å, and hollows of different stacking aren't told apart. Wavenumbers are with the slab held still, so by the reduced mass the stretch of a bond to one of its atoms is too low, by up to about half where that atom is much the lighter. The layer is held still too, so the stretch of a heavy atom's bond to one of its light atoms can be several times too low. The layer's copies are spectators, and whatever the equation names is added to them. Every structure has that same count, which stay whole on the slab but are arranged anew, and its energy is taken against the layer alone, as its own search arranged it, which needn't be the lowest way. What is added can squeeze the spectators into the rest of a small cell, which can cost more than on a wide face at this coverage. Only a metal atom that is added, bare or in a complex, may bond to spectators, and not if one of its ligands is their like. Any other bond to one counts as another species, and so as another step. Whether such a layer would form, or last at a process's temperature, isn't tested here.", "the_layer_alone_in_rev-vdW-DF2": {"copies_by_their_bonds": {"Cl to 1 Al and 1 Rh": 4, "Cl to 1 Al and 2 Rh": 2}}, "known_errors": ["Against 9 binding energies of H, O and small molecules on Ru, Rh and Ir, derived from measurements, the mean absolute error was 0.33 eV (29% of the mean size) in rev-vdW-DF2, 0.49 (43%) in r²SCAN+rVV10, 0.33 (29%) in optB88-vdW and 0.29 (25%) in RPBE. In rev-vdW-DF2, all of them were too strong. RPBE's error is mostly that of NH₃ and two alkanes, which it binds too weakly or not at all. In rev-vdW-DF2, 7 differences between them of over 0.2 eV (0.61 on average) were 25% off, and 100% had the right sign. So rev-vdW-DF2 missed our pass mark (0.2 eV and 25%, with differences under 50% off and 85% right in sign). Trends between faces are barely tested. No measured case had a halogen, a precursor or a large ligand, or was on Mo or a compound.", "That check is of clean faces. Among spectators only two values were checked, water's binding among O on Ru and CO's barrier to burning among O on Rh (with 0.44 of a layer, against the measured 0.5), and the mean absolute error was 0.18 eV (20% of the mean size) in rev-vdW-DF2, 0.33 (37%) in r²SCAN+rVV10, 0.18 (21%) in optB88-vdW and 0.27 (30%) in RPBE. These are too few for a pass.", "A lower arrangement may exist. A fragment that is no step's reactant has seldom had such a start.", "Of 161 random states and tops on covered faces, a search twice as long from another seed found one lower by over 0.1 eV for 29 (18%), by 1.12 eV at most, and only a higher one for 25. It found one for 1 of the 2 that had none.", "In 14 random cases with no spin in the narrower cells, VASP's r²SCAN+rVV10 gave the saddles' heights over their two ends within 0.008 eV of this program's on average (1.0% of their mean size), and 0.04 eV at worst."], "search": "The learned potential PET-MAD relaxed 72 starts, and then 32 changes to the lowest. Some were set aside, as it bonded to a spectator (17 starts). Another learned potential relaxed the lowest again. DFT relaxed 5 of the proposed structures.", "reaction": "CH3(g) → CH3*", "its_energy_eV": {"covered": {"rev-vdW-DF2": -1.58, "r²SCAN+rVV10": -1.39, "optB88-vdW": -1.53, "RPBE": -0.84, "range": "0.74 eV, 55% of their mean size (0.19 eV without RPBE)", "signs": "agree"}, "clean": {"rev-vdW-DF2": -1.93, "r²SCAN+rVV10": -1.9, "optB88-vdW": -1.83, "RPBE": -1.36}}, "rise_from_the_clean_face_eV": {"rev-vdW-DF2": 0.35, "r²SCAN+rVV10": 0.51, "optB88-vdW": 0.3, "RPBE": 0.52, "range": "0.22 eV, 52% of their mean size (0.21 eV without RPBE)", "signs": "agree"}, "in_rev-vdW-DF2": {"bonded": "C to 1 Rh", "bonded_on_the_clean_face": "C to 1 Al and 2 Rh", "bonds_to_the_slab_Å": {"C1–Rh(s)": [2.19]}, "own_bonds_Å": {"C1–H2": 1.1, "C1–H3": 1.1, "C1–H4": 1.1}, "bader_charge_e": -0.18, "bader_charges_e": {"C1": -0.2, "H2": 0.01, "H3": 0.01, "H4": -0.01}, "work_function_eV": {"the_layer_alone": 5.65, "with_it": 5.53}, "wavenumbers_cm-1": "72 122 167 407 709 732 1159 1393 1407 2947 3025 3052", "to_the_nearest_spectators_Å": ["H3–Cl(l) 2.90", "H4–Cl(l) 2.94", "H3–Cl(l) 3.22"], "structure_Å": "C1 0.00 0.00 1.98; H2 -0.87 -0.54 2.37; H3 0.00 1.02 2.37; H4 0.91 -0.51 2.33; Rh(s) -0.16 0.14 -0.20; Cl(l) -2.31 2.71 1.90; Cl(l) 1.12 -3.41 1.86; Cl(l) 2.84 2.46 1.90"}, "run_times": ["a search for a fragment's layers with the learned potential PET-MAD (80 atoms): 2,173 s on 16 vCPUs (AMD EPYC).", "anneals by molecular dynamics, and relaxations with a learned potential, and not DFT (70 atoms): 98 s on one shared H100.", "relaxations with a learned potential, and not DFT, 2 runs (70 to 74 atoms): 1 to 2 s each on one shared H100.", "rev-vdW-DF2 relaxation of a slab in our DFT code, 9 runs (70 to 74 atoms): 47 to 383 s each on 16 vCPUs (AMD EPYC, Intel Xeon).", "rev-vdW-DF2 single point on a slab in our DFT code, with a search for lower electronic states, 3 runs (70 to 74 atoms): 21 to 240 s each on 16 vCPUs (AMD EPYC).", "a search for a fragment's poses with the learned potential PET-MAD (68 atoms): 46 s on 16 vCPUs (AMD EPYC).", "a search for a fragment's poses among spectators with the learned potential PET-MAD (74 atoms): 196 s on 16 vCPUs (Intel Xeon).", "r²SCAN+rVV10 single point on a slab in our DFT code, with a search for lower electronic states, 2 runs (70 to 74 atoms): 107 to 130 s each on 16 vCPUs (AMD EPYC).", "optB88-vdW single point on a slab in our DFT code, with a search for lower electronic states, 2 runs (70 to 74 atoms): 38 to 41 s each on 16 vCPUs (AMD EPYC).", "RPBE single point on a slab in our DFT code, with a search for lower electronic states, 2 runs (70 to 74 atoms): 28 to 66 s each on 16 vCPUs (AMD EPYC, Intel Xeon).", "rev-vdW-DF2 force constants of an adsorbate by finite differences in our DFT code (74 atoms): 313 s on 16 vCPUs (Intel Xeon)."]}